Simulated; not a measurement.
{"formula": "AlOF", "space_group": "Pnma", "property": "lattice thermal conductivity", "of": {"temperature_K": 300}, "method": {"name": "the phonons' Boltzmann equation with three-phonon, four-phonon and isotope scattering, and wave-like tunnelling between branches, on forces from r²SCAN", "program": "The DFT code, phono3py 4.13 and FourPhonon 1.3, with our own scripts for the force constants", "known_error": "In our test of r²SCAN near 300 K on 44 crystals that are bonded in three dimensions, it lay typically 13% above single crystals' measured values and 50% above polycrystals', and one in ten was off by a factor of 2."}, "notes": ["The crystal is taken as perfectly ordered, and any mixing of its elements on one kind of site, as in a solid solution, would usually lower the conductivity, and greatly if their masses differ widely.", "The conductivity is a mean over directions, for the perfect lattice as it is at 0 K, whether or not that survives to this temperature.", "The force constants were fitted to the forces in 40 randomly displaced supercells, with Born charges found by perturbation theory with r²SCAN.", "The strongest bonds set the cubic forces' share, which says little of a loosely held atom.", "The carriers' medians are weighted by the heat that each mode carries, and that of the free path needn't be the product of the other two. These medians follow whichever modes still carry the heat, so more scattering can raise them.", "Branches are counted from the lowest at each wavevector.", "The phonons' mesh has 175 wavevectors, and a listed mode's share of the heat is that of all its equivalent wavevectors together. The modes nearest Γ also stand for the longer waves that the mesh misses, so their shares, and those of the lowest frequencies, depend on the mesh.", "Tunnelling between branches is in the conductivity, and is left out of the shares of the heat and of the medians.", "An element's sites are numbered in the order in which the structure lists them.", "Wavevectors q are in the reciprocal axes of the conventional cell.", "The remaining notes are on the crystal's structure and ground state.", "The gap in r²SCAN is typically 20 to 30% too narrow, by our tests."], "values": {"conductivity_W_per_m_K": 6.0, "conductivity_by_axis_W_per_m_K": {"a": 6.8, "b": 5.3, "c": 5.8}, "isotopically_pure_conductivity_W_per_m_K": 6.0, "conductivity_in_100_nm_grains_W_per_m_K": 4.6, "conductivity_by_axis_within_one_100_nm_grain_W_per_m_K": {"a": 5.2, "b": 4.3, "c": 4.4}, "frequency_below_which_heat_is_carried_in_100_nm_grains_cm-1": {"50%": 134, "90%": 443}, "percent_of_heat_by_the_lowest_three_branches_in_100_nm_grains": 46, "lattice_thermal_diffusivity_mm2_per_s": 2.2, "isochoric_heat_capacity_MJ_per_m3_K": 2.76, "heat_carriers": {"median_free_path_nm": 20, "median_speed_km_per_s": 4.0, "median_lifetime_ps": 4.9, "percent_of_heat_capacity_that_carries_half_the_heat": 0.84}, "frequency_below_which_heat_is_carried_cm-1": {"50%": 93, "90%": 405}, "percent_of_heat_by_frequency_cm-1": {"0 to 100": 51, "100 to 200": 23, "200 to 300": 10, "300 to 400": 6, "400 to 500": 5, "500 to 600": 3, "over 600": 3}, "percent_of_heat_by_branch": {"1": 13, "2": 30, "3": 15, "4": 3, "5": 1, "6": 3, "7 to 108": 35}, "modes_that_carry_the_most_heat": [{"branch": 2, "at": "q = (1/5, 0, 1/7)", "equivalent_wavevectors": 4, "frequency_cm-1": 52, "speed_km_per_s": 4.2, "lifetime_ps": 34, "percent_of_heat": 5.0}, {"branch": 2, "at": "q = (1/5, 1/5, 0)", "equivalent_wavevectors": 4, "frequency_cm-1": 55, "speed_km_per_s": 5.0, "lifetime_ps": 23, "percent_of_heat": 4.2}, {"branch": 3, "at": "q = (1/5, 0, 0)", "equivalent_wavevectors": 2, "frequency_cm-1": 61, "speed_km_per_s": 7.7, "lifetime_ps": 15, "percent_of_heat": 3.4}, {"branch": 1, "at": "q = (0, 1/5, 1/7)", "equivalent_wavevectors": 4, "frequency_cm-1": 56, "speed_km_per_s": 4.5, "lifetime_ps": 17, "percent_of_heat": 2.9}, {"branch": 2, "at": "q = (0, 0, 1/7)", "equivalent_wavevectors": 2, "frequency_cm-1": 47, "speed_km_per_s": 4.7, "lifetime_ps": 22, "percent_of_heat": 2.8}, {"branch": 2, "at": "q = (1/5, 0, 0)", "equivalent_wavevectors": 2, "frequency_cm-1": 36, "speed_km_per_s": 4.8, "lifetime_ps": 30, "percent_of_heat": 2.7}, {"branch": 2, "at": "q = (0, 1/5, 0)", "equivalent_wavevectors": 2, "frequency_cm-1": 39, "speed_km_per_s": 4.9, "lifetime_ps": 26, "percent_of_heat": 2.6}, {"branch": 3, "at": "q = (0, 0, 1/7)", "equivalent_wavevectors": 2, "frequency_cm-1": 68, "speed_km_per_s": 6.7, "lifetime_ps": 9.2, "percent_of_heat": 2.3}], "heat_capacity_weighted_anharmonic_linewidth_percent_of_frequency": 1.7, "cubic_forces_at_classical_thermal_displacements_percent_of_harmonic": 13, "four_phonon_percent_of_heat_carrying_phonons_scattering": 12, "tunnelling_percent_of_conductivity": 14}, "structure": {"cell": {"a": 8.994, "b": 8.518, "c": 4.834}, "sites": [["Al", "4c", 0.0735, 0.25, 0.1205], ["Al", "8d", 0.1329, 0.573, 0.4397], ["O", "4c", 0.2644, 0.25, 0.0423], ["O", "8d", 0.0155, 0.0849, 0.3013], ["F", "4c", 0.4781, 0.25, 0.7034], ["F", "8d", 0.2472, 0.5588, 0.1272]], "relaxed_in": "r²SCAN", "starting_structure": "a calculated one from the Materials Project"}, "ground_state": {"method": "r²SCAN", "program": "dft", "energy_above_hull_meV_per_atom": 35, "magnetic_order": "none"}, "notes_on_the_results": {"notes": ["The conductivity would be 14% higher without four-phonon scattering, and unchanged in the relaxation-time approximation.", "Our own correction for the longest sound waves, which phono3py's mesh samples poorly, gives 13% of the conductivity.", "The grains' walls are taken to scatter every phonon. The conductivity in grains includes 0.84 W/(m K) of tunnelling, which was calculated again with the walls' scattering added to the modes' widths. The values by axis within one grain include tunnelling.", "Tunnelling isn't calculated again for the mean values without four-phonon scattering and with one isotope of each element, but is held at 0.84 W/(m K).", "By the fitted force constants, the lowest optical mode at Γ is 112 cm⁻¹, with 47% of its kinetic energy on Al (44% on Al2), 39% on F (25% on F1 and 14% on F2) and 14% on O (14% on O2); and the lowest mode of the waves that double the cell, at q = (0, 1/2, 0), is 70 cm⁻¹, moving the atoms mostly along c, with 46% of its kinetic energy on Al (37% on Al2), 32% on F (19% on F2 and 12% on F1) and 22% on O (16% on O2). A mode can be low because its atoms are heavy, so these shares needn't show which atom is held most loosely.", "A separate calculation of its harmonic spectrum, by frozen waves, found no imaginary mode at its own wavevectors."]}, "run_times": {"this_property": ["Drawing of randomly displaced supercells: 3 s on 4 vCPUs (AMD EPYC).", "r²SCAN single point, 44 runs: from 7 s (180 atoms, 1 k-point) to 20 s (180 atoms, 4 k-points) on 16 vCPUs, summing to 9.6 min.", "r²SCAN DFPT permittivity and Born charges with their ground state (36 atoms, 24 k-points, further k-points of its own for the field's response): 4 s on one H100 GPU.", "phono3py and FourPhonon, phonon Boltzmann transport with three-phonon scattering and randomly sampled four-phonon processes, after a fit of force constants to given forces (36 atoms, 175 three-phonon q-points): 6.3 min on 16 vCPUs (AMD EPYC).", "Together these used 4.2 vCPU-hours and 4 s of an H100."]}}